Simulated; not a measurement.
{"formula": "Ba2BiScO6", "space_group": "Fm-3m", "property": "large polarons", "method": {"name": "r²SCAN, by Fröhlich's model and Feynman's solution of it, from the band masses, the Born charges and the vibrations at Γ", "program": "dft", "known_error": "In our tests on six simple semiconductors and halides, the electrons' coupling lay within 20% of the value that follows from measurements in five (listed by Devreese, arXiv:cond-mat/0004497) and was half of it in CuCl (whose measured phonon we took from memory), and holes, edges of d or f bands and compounds of Pb, Bi or Po weren't tested."}, "notes": ["Spin–orbit coupling is left out. Where an edge is made of the levels of Bi, other than s levels, it can change that carrier's mass severalfold, and the other values change with the mass.", "Masses are in electron masses, at the polar phonons' energy from each band edge, and α is the Fröhlich coupling. The model leaves out short-range forces, which can trap a carrier whatever its α.", "The remaining notes are on the crystal's structure and ground state.", "The gap in r²SCAN is typically 20 to 30% too narrow, by our tests."], "values": {"electron_frohlich_coupling": 2.05, "electron_polaron_binding_meV": 125, "electron_polaron_mass_m_e": 0.81, "hole_frohlich_coupling": 3.66, "hole_polaron_binding_meV": 228, "hole_polaron_mass_m_e": 4.5, "mean_longitudinal_polar_phonon_meV": 59}, "structure": {"cell": {"a": 8.383}, "sites": [["Ba", "8c", 0.25, 0.25, 0.25], ["Bi", "4a", 0, 0, 0], ["Sc", "4b", 0.5, 0.5, 0.5], ["O", "24e", 0.2499, 0, 0]], "relaxed_in": "r²SCAN", "starting_structure": "a calculated one, made by putting other elements into a structure from the Materials Project or the Crystallography Open Database and relaxing it with the learned potential PET-OMat"}, "ground_state": {"method": "r²SCAN", "program": "dft", "energy_above_hull_meV_per_atom": 0, "magnetic_order": "none"}, "notes_on_the_results": {"notes": ["ε∞ is 4.64 and ε₀ is 26.8, and 1/ε∞ − 1/ε₀, as a mean over directions, is 0.178. The longitudinal polar modes that screen most lie between 48 and 83 meV.", "Electrons, at X: the conductivity mass is 0.55, and α uses ⟨√m⟩² = 0.55. Summed over the polar modes, α is 2.05, and with a mean phonon of 59 meV the length √(ħ/2mω) is 10.8 Å. The polaron is bound by 125 meV, and its mass is 0.81. Another valley at Γ, 0.09 eV further from the gap, is left out.", "Holes, at Γ: the conductivity mass is 2.0, and α uses ⟨√m⟩² = 1.7, over 3 bands. Summed over the polar modes, α is 3.66, and with a mean phonon of 59 meV the length √(ħ/2mω) is 6.1 Å. The polaron is bound by 228 meV, and its mass is 4.5. The bands' mixing, which is left out, would make the polaron heavier. By direction and band, the masses run from about 0.83 to 14 or more, so one mass stands for them only roughly. At 0.75 Å⁻¹ from this edge the band is still within 0.05 eV of it, where even the heaviest fitted mass would put it 0.16 eV away. So the band is flatter along that way than the model takes it to be, or has another valley there, and these carriers' values are rough.", "The remaining notes are on the crystal's structure and ground state.", "The crystal's relaxation began in space group R-3 with 10 atoms in the primitive cell, and ended within 0.03 Å of the higher symmetry of space group Fm-3m."]}, "run_times": {"this_property": ["r²SCAN DFPT Γ-point phonons, permittivity and Born charges with their ground state (10 atoms, 5×5×5 k-mesh, further k-points of its own for the field's response): 19 s on 16 vCPUs (AMD EPYC).", "r²SCAN single point with band energies (10 atoms, 4×4×4 k-mesh, bands at 189 k-points): 8 s on 16 vCPUs (AMD EPYC).", "r²SCAN single point with band energies, 3 runs (10 atoms, 4×4×4 k-mesh): from 5 s (bands at 3 k-points) to 13 s (bands at 77 k-points) on 4 vCPUs, summing to 23 s.", "Together these used 8.7 vCPU-minutes."]}}